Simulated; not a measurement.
{"formula": "TlBa2FeO5", "space_group": "Cmc2_1", "property": "magnetic ground state among collinear orders", "method": {"name": "r²SCAN+U (U = 2.5 eV on Fe)", "program": "dft", "known_error": "On oxides and halides with a U in our tests, it told rightly whether a magnet has a net moment or is an antiferromagnet in 158 of 184, missed measured ordered moments by 0.3 μB on average, and gave an order to 10 of 11 that really have none. Its competing phases and elements may have used any of our builds. Put on one zero, their energies agreed within 0.13 meV per atom in nine of ten, but about one magnetic run in fifty ended in another state."}, "notes": ["The moments are spins alone, and a site's is that within a sphere whose radius is about 0.4 of its atom's shortest bond.", "A label such as O3 counts that element's sites, in the structure's order.", "The values with spin–orbit coupling rest on a further run, with no atom moved and the spins started along c. All the others leave it out.", "In our tests on oxides, the gap in r²SCAN with a U missed measured ones by 0.5 eV on average, and was about as often too wide as too narrow."], "caution": "Some of these results are doubtful; see the notes after them.", "values": {"magnetic_order": "antiferromagnetic", "kind_of_order_is_decided_in_this_method": true, "net_moment_μB_per_formula_unit": 0.0, "site_moments_μB": {"Fe": [3.69, -3.69], "O3": [0.14, -0.14], "O5": [0.22, -0.22]}, "with_spin_orbit": {"sizes_of_spin_moments_μB": {"Fe": 3.68, "O": {"from": 0.0, "to": 0.22}}}, "without_it_on_the_same_k_points": {"sizes_of_spin_moments_μB": {"Fe": 3.69, "O": {"from": 0.0, "to": 0.22}}}, "list_of_orders": [{"order": "the ground state's order (spins opposed in all of the Fe–Fe pairs at 3.53 Å and none at 5.68 Å)", "energy_meV_per_magnetic_atom": -79}, {"order": "spins opposed in all of the Fe–Fe pairs at 3.53 Å and half at 5.68 Å", "energy_meV_per_magnetic_atom": -78}, {"order": "spins opposed in all of the Fe–Fe pairs at 3.53 Å and all at 5.68 Å", "energy_meV_per_magnetic_atom": -77}, {"order": "spins opposed in half of the Fe–Fe pairs at 3.53 Å and none at 5.68 Å", "energy_meV_per_magnetic_atom": -41}, {"order": "parallel spins", "energy_meV_per_magnetic_atom": 0}]}, "structure": {"cell": {"a": 3.511, "b": 15.579, "c": 10.78}, "sites": [["Tl", "4a", 0, 0.2157, 0], ["Ba", "4a", 0, 0.1115, 0.3383], ["Ba", "4a", 0, 0.1257, 0.7096], ["Fe", "4a", 0, 0.4468, 0.5714], ["O", "4a", 0, 0.0425, -0.0004], ["O", "4a", 0, 0.2913, 0.3652], ["O", "4a", 0, 0.328, 0.6318], ["O", "4a", 0, 0.354, 0.0214], ["O", "4a", 0, 0.4976, 0.726]], "relaxed_in": "r²SCAN+U (U = 2.5 eV on Fe)", "starting_structure": "a calculated one from the Alexandria database"}, "ground_state": {"method": "r²SCAN+U", "program": "dft", "energy_above_hull_meV_per_atom": 49}, "notes_on_the_results": {"notes": ["By their coarse meshes of k-points, the list's energies can be several meV off.", "Spins are opposed in all of the Fe–Fe pairs at 3.51 Å. The spins form alternating (110) layers, 3.4 Å apart.", "This is the lowest state found from 12 collinear starts. The list's distances and energies, per Fe, are from rougher runs with fewer k-points, on the structure relaxed from parallel spins. With the two compared states relaxed and with the full k-points, this state lies 87 meV per Fe below parallel spins. The list leaves out further states, from −40 up."]}}